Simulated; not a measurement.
{"material": "amorphous SiO₂/largely crystalline HfO₂ with an oxide layer of 75% Sm and 25% P", "family": "dipole layers between amorphous silica and largely crystalline hafnia", "design": {"dopant": "Sm", "codopant": "P", "share": 25}, "added_cations_1e14_per_cm2": {"P": 1.81, "Sm": 5.44}, "method": "Learned potentials made this structure. NEP89 quenched the two films, and PET-MAD relaxed them, and then, with every mass set to 25 u, melted the middle of the stack at 5000 K, held it at 3200 K for 4.5 ps, cooled it to 1400 K in 9 ps and then to 100 K, and relaxed it. r²SCAN in our DFT code at 500 eV (PAW, Γ point, dipole correction) then relaxed it for up to 12 steps, towards 0.12 eV/Å. Atoms tagged 0 stayed where the potentials put them, and those tagged 2 moved as one body. The undoped stacks' and crystalline oxides' values were calculated beforehand in our DFT code, with the same PAW files. A threshold shift is the vacuum step of a blank, which is the same stack with a layer of HfO₂, less this stack's. The learned potential is poor for open 4f shells, so it melted Y in place of Sm, and only the DFT relaxation tells the two apart. There Sm is trivalent, with its 4f electrons held in the core, so their levels are left out of the gap. In trials with P alone, no chain of bonds joined the silica to the hafnia in 3 of 16 cells. The shift of such a cell is that of two separate faces with the oxide between them, and not of a bonded gate stack.", "check_against_measurements": "This method missed its check: for six elements, differences between mean shifts were 0.32 V off, where 0.25 was allowed and predicting no change gives 0.44. That supports a large change's direction, and not its size. The other quantities are unchecked. No measured shift was compared for P. No measured shift was compared for Sm.", "limits": "There is no silicon channel, gate metal or fixed charge, and the layer was put at the interface by hand. The potentials have no explicit long-range electrostatics. PET-MAD's energies favour large dipoles more than r²SCAN's do, so it probably exaggerates differences between layers. The slab's free faces can set its gap. The melt's height is fixed by an assumed volume for each oxide, which the added thickness mostly repeats.", "note": "This is one small glass. Its step scatters from glass to glass by 0.6 to 1.2 V, depending on the layer, so only the mean of many is a prediction. A state's shares are as our DFT code divides it among the atoms, and another division would give other shares.", "caution": "Some of these results are doubtful; see the notes after them.", "zero_of_the_shifts": "The blank only adds HfO₂ to HfO₂, which should shift nothing, yet its vacuum step lies 0.26 ± 0.05 V from that of the stack with no layer, for an unknown cause. So the zero of these shifts is unsure by about that much, and those from the blank were mostly more negative than the measured ones.", "threshold_shift_of_all_cells_V": {"mean": -0.531, "standard_error": 0.08, "cells": 126, "mean_from_the_stack_with_no_layer": -0.278}, "r2SCAN": {"vacuum_step_hafnia_less_silica_eV": 0.31, "slab_gap_eV": 3.39, "highest_filled_state_shares": {"Si": 0.0, "O": 0.94, "Hf": 0.06, "Sm": 0.0, "P": 0.0}, "lowest_empty_state_shares": {"Si": 0.28, "O": 0.66, "Hf": 0.01, "Sm": 0.05, "P": 0.0}, "threshold_shift_V": -2.162, "largest_force_left_eV_per_angstrom": 0.073, "dopants": {"P": {"effective_coordination_number": 3.95, "oxygen_bond_angstrom": 1.544, "share_of_its_oxygens_on_Si": 0.12, "share_of_its_oxygens_on_Hf": 0.38}, "Sm": {"effective_coordination_number": 4.82, "oxygen_bond_angstrom": 2.287, "share_of_its_oxygens_on_Si": 0.29, "share_of_its_oxygens_on_Hf": 0.52}}, "Si_O_Si_bridges": 44, "oxygens_on_one_Si": 7, "O_O_bonds": 0}, "structure_from_the_learned_potentials": {"cell_angstrom": [10.5, 10.5, 30.0], "elements": "Si Si Si O O O O O Si O O O O O O O O O Si O Si O O O Si O O O O O Si O Si O O Si Si O Si Si Si O O O Si O O O Si O O Si O Si Si O O O O O O O O Si O O O Si Si O Si Si Hf O O Hf Hf O Hf O O O O O O Hf O Hf O Hf Hf O O Hf Hf O O O O Hf O O Hf O O O O Hf Hf Hf O Hf O O O O O Hf O O O O O Hf O Hf Hf O Hf O O O Hf O Hf O O O O O Hf O O O Sm Sm O O O Sm O Sm O O Sm O O O P O O O O Sm P O", "tags": "1010001100100101101101001010101101011000111101100110110100011001010110001221222122211212222212121222111211211122111121211121212211112222212111211111111111111111111111", "positions_angstrom": [[4.823, 8.117, 11.641], [5.356, 6.507, 6.098], [5.451, 1.773, 9.441], [4.18, 5.397, 5.937], [1.628, 4.806, 5.865], [1.114, 8.47, 8.032], [4.96, 2.89, 10.449], [3.678, 3.516, 12.576], [8.049, 5.33, 6.31], [6.78, 2.412, 8.762], [9.866, 1.078, 12.908], [6.089, 2.103, 6.246], [2.906, 4.525, 8.161], [1.882, 1.763, 13.562], [0.042, 10.028, 6.233], [8.219, 2.628, 14.398], [4.882, 7.011, 12.796], [6.75, 5.894, 5.504], [3.061, 5.558, 9.441], [5.728, 9.308, 12.3], [1.043, 8.726, 6.44], [5.395, 7.902, 10.107], [2.514, 9.02, 5.88], [9.442, 9.755, 8.566], [1.01, 1.877, 9.535], [4.476, 9.098, 7.784], [3.26, 8.584, 11.379], [7.927, 3.803, 6.818], [1.479, 9.806, 12.837], [8.487, 1.21, 7.015], [9.571, 3.991, 10.948], [2.317, 1.475, 10.186], [0.017, 8.71, 9.19], [10.296, 4.98, 12.034], [3.513, 2.834, 6.224], [0.767, 0.543, 13.542], [8.452, 1.909, 12.955], [0.571, 7.324, 5.779], [4.574, 1.642, 6.597], [4.758, 7.742, 8.618], [3.533, 2.132, 13.401], [8.543, 3.155, 11.881], [5.794, 0.502, 10.376], [4.468, 1.012, 12.693], [0.358, 5.767, 6.218], [0.033, 2.932, 10.214], [0.817, 9.39, 10.402], [5.62, 6.753, 7.68], [9.351, 6.058, 8.744], [1.756, 5.494, 10.446], [8.902, 4.913, 9.81], [4.083, 9.208, 6.203], [4.243, 5.262, 10.513], [1.185, 5.843, 11.935], [9.804, 0.37, 7.437], [9.713, 7.376, 9.6], [4.896, 7.964, 5.479], [0.142, 5.61, 7.839], [4.504, 1.344, 8.202], [7.185, 0.98, 12.596], [2.037, 5.52, 13.279], [0.369, 1.413, 8.142], [4.37, 0.25, 5.779], [4.801, 4.085, 11.513], [9.456, 5.36, 5.483], [0.928, 7.421, 12.005], [3.315, 7.041, 8.784], [1.696, 8.79, 11.623], [5.791, 0.379, 11.99], [8.207, 6.273, 7.63], [3.06, 4.377, 6.538], [7.349, 2.369, 7.226], [6.213, 7.556, 18.989], [9.886, 5.252, 24.465], [6.389, 8.059, 24.521], [8.153, 10.309, 20.418], [1.14, 9.21, 24.09], [9.888, 0.002, 24.466], [8.137, 3.959, 24.094], [2.901, 2.919, 17.312], [1.138, 7.74, 22.699], [1.136, 5.216, 22.507], [2.887, 5.252, 24.461], [2.474, 0.249, 16.828], [6.406, 1.126, 20.827], [2.888, 1.376, 22.991], [1.12, 3.054, 19.238], [8.14, 9.209, 24.094], [6.385, 2.809, 24.522], [6.387, 1.373, 22.996], [1.137, 3.96, 24.089], [8.135, 2.488, 22.708], [6.332, 6.422, 20.788], [2.889, 6.626, 22.991], [8.099, 5.054, 20.376], [4.646, 10.465, 22.508], [6.07, 5.062, 15.333], [2.889, 8.062, 24.516], [4.643, 5.216, 22.509], [4.638, 3.96, 24.091], [2.999, 3.91, 20.642], [9.868, 6.415, 20.731], [9.718, 2.391, 19.204], [8.139, 7.739, 22.705], [0.55, 0.059, 15.073], [8.072, 3.56, 18.799], [8.137, 5.213, 22.511], [2.842, 7.596, 19.19], [9.931, 7.366, 18.771], [3.066, 2.463, 19.274], [4.64, 7.74, 22.703], [9.886, 1.374, 22.994], [2.901, 6.348, 20.846], [9.657, 1.163, 20.779], [3.404, 5.544, 15.383], [4.501, 8.886, 18.509], [8.137, 10.464, 22.511], [6.404, 2.356, 19.176], [6.387, 5.25, 24.468], [9.352, 8.983, 19.602], [4.563, 6.364, 18.826], [1.325, 8.379, 17.88], [1.136, 10.465, 22.507], [1.753, 9.016, 16.059], [9.891, 8.061, 24.517], [4.474, 10.186, 20.411], [4.642, 9.21, 24.092], [1.136, 2.489, 22.7], [1.116, 4.86, 20.454], [4.648, 1.028, 18.841], [6.409, 3.866, 20.668], [9.78, 3.922, 20.614], [6.389, 6.623, 22.995], [4.638, 2.49, 22.702], [9.887, 6.625, 22.993], [6.388, 10.5, 24.47], [2.889, 0.002, 24.46], [6.555, 7.941, 16.917], [2.886, 2.812, 24.515], [2.938, 8.957, 20.53], [4.698, 5.024, 20.424], [3.092, 1.165, 20.831], [9.888, 2.811, 24.518], [1.168, 6.154, 18.916], [1.441, 2.194, 16.052], [5.07, 7.045, 14.923], [8.035, 6.469, 18.83], [3.947, 2.228, 14.951], [7.573, 7.323, 14.765], [4.562, 10.474, 16.888], [6.129, 4.462, 12.325], [7.481, 4.831, 13.864], [6.176, 1.986, 16.943], [3.695, 8.703, 15.675], [4.722, 3.688, 16.412], [1.388, 7.03, 15.199], [10.052, 2.002, 17.178], [1.138, 4.439, 15.347], [7.851, 8.18, 16.023], [9.142, 7.822, 16.773], [4.812, 3.653, 18.787], [7.805, 9.703, 15.73], [8.004, 0.954, 18.699], [8.174, 1.284, 16.381], [1.94, 5.632, 14.874], [6.433, 9.111, 20.204]]}, "structure_after_r2SCAN": {"cell_angstrom": [10.5, 10.5, 30.0], "elements": "Si Si Si O O O O O Si O O O O O O O O O Si O Si O O O Si O O O O O Si O Si O O Si Si O Si Si Si O O O Si O O O Si O O Si O Si Si O O O O O O O O Si O O O Si Si O Si Si Hf O O Hf Hf O Hf O O O O O O Hf O Hf O Hf Hf O O Hf Hf O O O O Hf O O Hf O O O O Hf Hf Hf O Hf O O O O O Hf O O O O O Hf O Hf Hf O Hf O O O Hf O Hf O O O O O Hf O O O Sm Sm O O O Sm O Sm O O Sm O O O P O O O O Sm P O", "tags": "1010001100100101101101001010101101011000111101100110110100011001010110001221222122211212222212121222111211211122111121211121212211112222212111211111111111111111111111", "positions_angstrom": [[4.784, 8.13, 11.613], [5.356, 6.507, 6.098], [5.448, 1.775, 9.434], [4.18, 5.397, 5.937], [1.628, 4.806, 5.865], [1.114, 8.47, 8.032], [4.883, 2.89, 10.391], [3.604, 3.565, 12.484], [8.049, 5.33, 6.31], [6.78, 2.412, 8.762], [9.768, 1.071, 12.641], [6.089, 2.103, 6.246], [2.906, 4.525, 8.161], [1.763, 1.814, 13.337], [0.042, 10.028, 6.233], [8.297, 2.778, 14.188], [4.934, 6.967, 12.682], [6.75, 5.894, 5.504], [3.04, 5.566, 9.427], [5.62, 9.346, 12.329], [1.043, 8.726, 6.44], [5.385, 7.962, 10.091], [2.514, 9.02, 5.88], [9.442, 9.755, 8.566], [1.065, 1.863, 9.514], [4.476, 9.098, 7.784], [3.195, 8.533, 11.401], [7.927, 3.803, 6.818], [1.398, 9.793, 12.855], [8.487, 1.21, 7.015], [9.593, 3.966, 10.864], [2.339, 1.361, 10.157], [0.017, 8.71, 9.19], [10.26, 4.956, 11.988], [3.513, 2.834, 6.224], [0.636, 0.603, 13.38], [8.392, 1.962, 12.793], [0.571, 7.324, 5.779], [4.574, 1.642, 6.597], [4.758, 7.742, 8.618], [3.414, 2.168, 13.275], [8.489, 3.079, 11.608], [5.797, 0.502, 10.36], [4.36, 1.046, 12.59], [0.358, 5.767, 6.218], [0.176, 3.008, 10.164], [0.799, 9.411, 10.395], [5.62, 6.753, 7.68], [9.351, 6.058, 8.744], [1.722, 5.524, 10.4], [8.902, 4.894, 9.755], [4.083, 9.208, 6.203], [4.237, 5.28, 10.464], [1.123, 5.865, 11.874], [9.804, 0.37, 7.437], [9.704, 7.378, 9.59], [4.896, 7.964, 5.479], [0.142, 5.61, 7.839], [4.504, 1.344, 8.202], [7.07, 1.05, 12.608], [2.027, 5.615, 13.19], [0.369, 1.413, 8.142], [4.37, 0.25, 5.779], [4.773, 4.094, 11.454], [9.456, 5.36, 5.483], [0.8, 7.432, 11.941], [3.315, 7.041, 8.784], [1.632, 8.783, 11.634], [5.714, 0.41, 11.974], [8.207, 6.273, 7.63], [3.06, 4.377, 6.538], [7.349, 2.369, 7.226], [6.096, 7.796, 18.786], [9.751, 5.512, 24.265], [6.255, 8.319, 24.32], [8.02, 10.546, 20.236], [1.005, 9.47, 23.889], [9.753, 0.262, 24.266], [8.002, 4.22, 23.894], [2.774, 3.015, 17.157], [1.003, 8.0, 22.499], [1.002, 5.476, 22.307], [2.752, 5.512, 24.261], [2.21, 0.433, 16.671], [6.278, 1.371, 20.646], [2.753, 1.636, 22.791], [0.984, 3.31, 19.074], [8.005, 9.469, 23.894], [6.25, 3.07, 24.321], [6.252, 1.633, 22.796], [1.002, 4.22, 23.889], [8.001, 2.749, 22.507], [6.191, 6.68, 20.574], [2.754, 6.886, 22.791], [7.961, 5.304, 20.182], [4.511, 10.726, 22.308], [6.006, 5.276, 15.177], [2.754, 8.322, 24.316], [4.508, 5.476, 22.309], [4.503, 4.22, 23.891], [2.865, 4.147, 20.49], [9.74, 6.678, 20.533], [9.577, 2.654, 19.063], [8.004, 7.999, 22.505], [0.294, 0.245, 14.915], [7.924, 3.813, 18.624], [8.002, 5.473, 22.311], [2.739, 7.819, 18.958], [9.816, 7.594, 18.608], [2.914, 2.686, 19.144], [4.506, 8.001, 22.503], [9.751, 1.634, 22.794], [2.793, 6.594, 20.624], [9.523, 1.402, 20.597], [3.237, 5.777, 15.343], [4.397, 9.088, 18.271], [8.002, 10.724, 22.311], [6.27, 2.596, 19.023], [6.252, 5.51, 24.268], [9.202, 9.238, 19.368], [4.464, 6.57, 18.578], [1.194, 8.575, 17.691], [1.001, 10.725, 22.307], [1.539, 9.224, 15.878], [9.756, 8.322, 24.317], [4.35, 10.405, 20.22], [4.507, 9.47, 23.892], [1.001, 2.749, 22.5], [0.993, 5.1, 20.271], [4.518, 1.259, 18.677], [6.273, 4.116, 20.488], [9.641, 4.185, 20.442], [6.254, 6.884, 22.795], [4.504, 2.751, 22.502], [9.752, 6.885, 22.793], [6.254, 10.76, 24.27], [2.754, 0.263, 24.26], [6.515, 8.098, 16.688], [2.751, 3.072, 24.315], [2.816, 9.188, 20.288], [4.555, 5.273, 20.234], [2.952, 1.376, 20.647], [9.753, 3.072, 24.318], [1.05, 6.36, 18.714], [1.227, 2.42, 15.854], [4.977, 7.298, 14.858], [7.92, 6.707, 18.626], [3.798, 2.261, 14.831], [7.611, 7.438, 14.573], [4.363, 10.822, 16.621], [6.126, 4.422, 12.216], [7.506, 5.086, 13.735], [6.056, 2.212, 16.77], [3.466, 8.945, 15.447], [4.603, 3.921, 16.286], [1.225, 7.242, 14.969], [9.903, 2.245, 17.065], [0.942, 4.697, 15.22], [7.813, 8.344, 15.803], [9.103, 8.066, 16.577], [4.651, 3.869, 18.639], [7.696, 9.834, 15.435], [7.86, 1.198, 18.538], [8.07, 1.432, 16.198], [1.804, 5.847, 14.763], [6.302, 9.361, 19.989]]}, "notes_on_the_results": {"known_limit": "Where our DFT code holds a lanthanide's 4f shell in the core, it uses pslibrary's PAW files with an added f projector. That projector was set by agreement with VASP, so a repeat in VASP isn't wholly independent. "}, "run_times": ["melt and quench of 2 cells with the learned potential PET-MAD, 64 runs (166 atoms): 2,978 to 6,451 s each on 4 vCPUs (AMD EPYC, Intel Xeon).", "r²SCAN relaxation in our DFT code, 128 runs (166 atoms): 169 to 1,270 s each on 16 vCPUs (AMD EPYC, Intel Xeon).", "HSE06 single point in our DFT code, 3 runs (166 atoms): 434 to 578 s each on 16 vCPUs (AMD EPYC)."]}